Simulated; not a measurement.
{"formula": "Lu2Au2Sn", "space_group": "P4_2/mnm", "property": "Mössbauer parameters", "of": {"nucleus": "119Sn"}, "method": {"name": "r²SCAN", "program": "dft", "known_error": "In our tests its isomer shifts missed 27 measured ones by 0.12 mm/s on average, and its splittings were typically a quarter off, and too large for tin(II)."}, "notes": ["The parameters are for atoms at rest. Velocities are for the γ ray of 23.87 keV. The splitting has the sign of eQVzz, for the excited level's tabulated quadrupole moment Q of −132 mb (Stone, IAEA, INDC(NDS)-0833, 2021).", "The isomer shift is against CaSnO₃ or SnO₂, from the density at the nucleus by a straight line that is fitted to the measured shifts of 27 sites. How well it ranks similar crystals hasn't been tested.", "Spin–orbit coupling is left out, which can move the gradients at and beside Lu, Au and Sn. In our tests it moved some heavy elements' by next to nothing, and Bi's in Bi₂Se₃ by over half."], "caution": "The crystal's structure or ground state is in some doubt; see the notes after the results.", "structure": {"cell": {"a": 7.76, "c": 7.316}, "sites": [["Lu", "4f", 0.1538, 0.1538, 0], ["Lu", "4g", 0.3154, 0.6846, 0], ["Au", "8j", 0.3712, 0.3712, 0.2182], ["Sn", "4d", 0, 0.5, 0.25]], "relaxed_in": "r²SCAN", "starting_structure": "a calculated one from the Open Quantum Materials Database"}, "values": {"sites": {"Sn": {"isomer_shift_mm_per_s": 1.93, "quadrupole_splitting_mm_per_s": -0.34, "Vzz_1e21_V_per_m2": 4.11, "asymmetry": 0, "Vzz_axis": "along c"}}}, "ground_state": {"method": "r²SCAN", "program": "dft", "energy_above_hull_meV_per_atom": 38, "magnetic_order": "none"}, "notes_on_the_results": {"notes": ["At Sn, a coarser mesh of k-points changes the quadrupole splitting by 0.04 mm/s.", "By Löwdin's projections, Sn's valence shell holds 1.43 s and 3.01 p electrons, of which the p orbital along the axis of Vzz holds 0.93 electrons, and the two across it 1.04 each on average. These counts move charge from anions to cations, so they compare only between sites with like neighbours, and to about 0.03 electron. In our tests an imbalance of under 0.2 electron followed the gradient poorly. In a few test crystals an s electron was worth about +3.6 mm/s of shift, and a p electron −0.4.", "The remaining notes are on the crystal's structure and ground state.", "Learned potentials relaxed some other structures of this formula and put them higher, and DFT didn't calculate them, so one may still be lower."]}, "run_times": {"this_property": ["r²SCAN single point with electric field gradients, 2 runs (20 atoms): 71 s (384 k-points) and 76 s (200 k-points) on 16 vCPUs (Intel Xeon).", "r²SCAN single point (20 atoms, 200 k-points): 66 s on 16 vCPUs (Intel Xeon).", "Together these used 57 vCPU-minutes."]}}